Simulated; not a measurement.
{"formula": "CaZnNiF6", "space_group": "P4_2nm", "property": "band gap", "method": {"name": "HSE06, without phonons or spin–orbit coupling", "program": "dft", "known_error": "In our tests on 44 magnetic insulators of 3d metals, HSE06 missed the measured gap, mostly an edge of absorption, by 0.7 eV on average, and was usually too wide."}, "notes": ["Whether the gap is direct is judged in the zone of the magnetic cell, which is twice as large as the crystal's primitive cell and folds its bands.", "Excitations within a partly filled d shell can absorb light far below this gap.", "The remaining notes are on the crystal's structure and ground state.", "r²SCAN+U can choose the wrong magnetic order, or give one to a crystal that really has none."], "caution": "The crystal's structure or ground state is in some doubt; see the notes after the results.", "values": {"band_gap_eV": 6.46, "gap_type": "indirect, but nearly direct", "least_direct_gap_eV": 6.48, "sizes_of_the_largest_moments_within_atomic_spheres_μB": {"Ni": 1.77}}, "structure": {"cell": {"a": 4.864, "c": 9.665}, "sites": [["Ca", "2a", 0, 0, 0], ["Zn", "2a", 0, 0, 0.3324], ["Ni", "2a", 0, 0, 0.6677], ["F", "4c", 0.1794, 0.1794, 0.5018], ["F", "4c", 0.205, 0.205, 0.8188], ["F", "4c", 0.2072, 0.2072, 0.1799]], "relaxed_in": "r²SCAN+U (U = 2.4 eV on Ni)", "starting_structure": "a calculated one from the Alexandria database"}, "ground_state": {"method": "r²SCAN+U", "program": "dft", "energy_above_hull_meV_per_atom": 45, "band_gap_eV": 5.36, "magnetic_order": "antiferromagnetic", "kind_of_order_is_decided_in_this_method": false}, "notes_on_the_results": {"notes": ["The remaining notes are on the crystal's structure and ground state.", "The magnetic order is undecided, since the lowest states are too close to rank with confidence.", "The gap depends on the order: in r²SCAN+U and on the same k-points, another state, with a net moment of 2.0 μB per formula unit, has a gap that is 0.20 eV narrower."]}, "run_times": {"this_property": ["HSE06 single point with band energies (36 atoms, 12 k-points, bands at 7 k-points, spin-polarised): 3.7 min on 16 vCPUs (AMD EPYC)."]}}